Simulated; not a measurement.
{"formula": "MgTe", "space_group": "P6_3mc", "property": "phonon-limited carrier mobility", "of": {"carriers": "holes"}, "method": {"name": "Iterated Boltzmann equation with all phonons and electron–phonon matrix elements in PBEsol at the structure given, dipoles and quadrupoles included, on bands that our own script fitted to HSE06's, with spin–orbit coupling in the bands but not in the permittivities", "program": "ABINIT 10.8.3, and our DFT code for HSE06's bands", "known_error": "It leaves out defects, dopants and two-phonon scattering, and in our tests on ten mobilities it gave 0.7 to 3.2 times the measured value, and typically 1.7 times."}, "notes": ["The conductivity mass is the harmonic mean over three axes.", "Values without an axis are means over directions.", "The acoustic phonons' share is that of the resistivity's mean over directions, on the coarser mesh of wavevectors.", "The remaining notes are on the crystal's structure and ground state.", "The gap in r²SCAN+rVV10 is typically 20 to 30% too narrow, by our tests.", "With spin–orbit coupling a gap in r²SCAN+rVV10 is usually too narrow, so it needn't be nearer the real one than the gap without."], "structure": {"cell": {"a": 4.559, "c": 7.426}, "sites": [["Mg", "2b", "1/3", "2/3", 0], ["Te", "2b", "1/3", "2/3", 0.3762]], "relaxed_in": "r²SCAN+rVV10", "starting_structure": "a measured one from the Crystallography Open Database"}, "values": {"drift_mobility_300K_cm2_per_V_s": 29, "drift_mobility_by_axis_300K_cm2_per_V_s": {"a": 28, "c": 31}, "weighted_mobility_300K_cm2_per_V_s": 55, "diffusion_coefficient_300K_cm2_per_s": 0.75, "momentum_relaxation_time_300K_fs": 18, "acoustic_branches_share_of_resistance_to_nearest_5_percent": 15, "conductivity_mass_300K_in_electron_masses": 1.1, "conductivity_mass_by_axis_300K_in_electron_masses": {"a": 1.2, "c": 0.97}, "density_of_states_mass_of_all_valleys_300K_in_electron_masses": 1.5, "effective_density_of_states_300K_1e19_per_cm3": 4.7, "modelled_seebeck_coefficient_at_1e18_per_cm3_300K_microvolt_per_K": 500, "modelled_highest_power_factor_300K_microwatt_per_cm_K2": 6.4, "electronic_permittivity": 5.0, "static_permittivity": 7.4, "highest_phonon_energy_meV": 36}, "ground_state": {"method": "r²SCAN+rVV10", "program": "our DFT code", "energy_above_hull_meV_per_atom": 0, "magnetic_order": "none"}, "notes_on_the_results": {"notes": ["The holes lie in one valley at Γ. The band nearest the gap holds 94% of the holes, and the next bands hold the rest.", "The permittivities are PBEsol's, with its gap widened by 0.97 eV, as much as HSE06 widens it between PBEsol's edges. 1/ε∞ − 1/ε₀, together with the polar phonons' energy, sets how strongly those of long wavelength scatter. At shorter wavelengths the scattering keeps more of PBEsol's own screening.", "The Seebeck coefficient and the power factor are from a model with these carriers alone, in which the conductivity is a power of the energy, fitted to the Boltzmann equation's solution. The power factor is the highest within the doping that the model covers, at about 6 × 10¹⁹ per cm³. The model leaves out scattering by dopants, screening by their carriers, and phonon drag. In our tests on 19 samples of seven crystals, within the doping that it covers, it gave 0.3 to 1.4 times the measured Seebeck coefficients, and typically 0.8 times. It gave 1.2 to 6 times four measured power factors. Whether a crystal with so wide a gap can be doped that far isn't calculated. With a third as many wavevectors the power factor is 12% higher. On that mesh the mobility changes the other way, so the difference comes from the model's fitted exponent or the density-of-states mass.", "With PBEsol's own bands (conductivity mass 1.2 mₑ) and electronic permittivity (5.7), the mobility would be about the same. With a third as many wavevectors for the carriers, the mobility is 7% lower. That is for the mean. The coarser mesh gives 26 in the basal plane and 29 along c."]}, "run_times": {"this_property": ["ABINIT, PBEsol search for band valleys with its ground state (4 atoms, bands with spin–orbit coupling): 3.5 min on 32 vCPUs (AMD EPYC).", "ABINIT, PBEsol DFPT electron–phonon coupling with its ground state and iterative Boltzmann mobilities (4 atoms, 48-point q-mesh, k-meshes up to 38×38×22 near the band edge, bands with spin–orbit coupling): 16 min on 60 vCPUs (Intel Xeon)."]}}